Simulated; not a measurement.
{"film": "amorphous InGaZnO₄", "defect": "one H in an oxygen vacancy", "method": "Plane-wave PAW DFT in VASP 6.6.1, with the potentials In_d, Ga_d_GW, Zn, O and H, at 450 eV, in a periodic amorphous cell of about 72 metal atoms, made self-consistent at the one k-point (¼, ¼, ¼). Each run begins with a rough one in PBEsol, which in a charged cell gives a BRMIX warning, as it starts from neutral atoms. Every run is a single point at a structure that r²SCAN relaxed in our DFT code, in a cell that a learned potential had quenched. A defect's structure is a minimum from a search about one site. It needn't be the lowest there, nor its charge the stable one. The cell has one defect for about 100 O, and a uniform background cancels any charge. Its O are matched to the perfect film's by the least movement, which also names any vacant site, and a distance from the defect is from the nearest of that site and its H. r²SCAN and LAK are meta-GGAs, and HSE06 is a screened hybrid. A quadrupole coupling, as NMR sees it, is C_Q = eQV_zz/h, where V_zz is the largest principal value in size of the electric field gradient at the nucleus, with the atoms at rest and no spin. η is that tensor's asymmetry, from 0 to 1, and near 1 the sign of C_Q means little. Q is 2.85783 for ²H, −25.58 for ¹⁷O, 772 for ¹¹⁵In, 107 for ⁷¹Ga and 122 for ⁶⁷Zn, in mb (Pyykkö, Mol. Phys. 116, 1328, 2018), the last good to 8%. The cores are frozen, so their polarisation is left out. The atoms described are any H, any hydroxyl's O, the nearest metal to any H on metal and, where electrons are trapped, the nearby metal or pair of metals whose spheres gain most s electrons in r²SCAN. Beside an H, those must also match the metals that hold the electrons in our DFT code. If that leaves no O or no metal, the most changed one is added, which is that within 4 Å whose 1s level the defect moves most, up or down. In, Ga and Zn count as bonded to O within 2.65, 2.35 and 2.5 Å, and to H within 2.45, 2.2 and 2.25, and H to O within 1.3.", "film's_making": "The film is modelled by 8 cubic, periodic and stoichiometric cells of 168 atoms, with no surface and no hydrogen of their own. A learned potential cooled each from a melt, at 10 K/ps from 1,900 to 700 K, at no pressure. r²SCAN relaxed the cells to zero pressure, though a cube keeps a shear stress of about 1 GPa, and aged them: it put a vacancy (neutral, and +2) or a proton at each O, or a hydride beside each metal atom, relaxed, undid that and relaxed again, and kept any form that was over 0.04 eV lower with no O–O or metal–metal bond. A wider search can still find lower ones. A sputtered or ALD film isn't made so, and its structure may differ.", "known_errors": "Against PySCF's r²SCAN with all electrons in 11 small molecules, the gradients at In, Ga and Zn were on average 10 to 12% too small with the usual potentials, and 2 to 4% with semicore ones, which free the next s and p shells. With either they were about 4% too small at O, and 3% too large at H. In four cells of amorphous InGaZnO₄, semicore potentials raised In's by 10%, Ga's by 9% and Zn's by 4%. No value here is corrected for that. In five defects' cells with the usual potentials, a cutoff of 600 eV or four k-points moved an element's in r²SCAN by under 1% on average. No larger cell was tried, and no second code has repeated a film.", "lab_check": "Against seven measured couplings of Zn, Ga and O in crystalline oxides and hydroxides, r²SCAN's median miss was 20%, which misses our bar of 15%, LAK's 20% and HSE06's 18%. r²SCAN's were 20 to 26% too small at three Ga, 43% at the one Zn, and up to 17% too large at three O. With semicore potentials, which we tried afterwards, its median miss was 18%. We found none at In or H, or in a film.", "series": "Quadrupole couplings: single H atoms in oxygen vacancies in amorphous InGaZnO₄", "cell": {"name": "cell 3, site 110", "atoms_with_no_defect": "In24 Ga24 Zn24 O96", "side_Å": 12.92, "film's_density_g/cm³": 5.84}, "charge": "+1", "hydrogen_is": "H on metal", "metals_about_the_vacant_site_in_the_perfect_film": "In2Zn", "atoms_within_4_Å_of_the_defect_or_described_below,_by_their_numbers_in_this_cell,_xyz_in_Å": "the vacant site: 0.25 0.10 -0.07; H 167: 0.00 0.00 0.00; In 4: -0.56 -1.31 -1.15; In 6: -0.66 -0.27 1.87; Zn 62: 1.62 2.06 -1.11; O 166: -0.15 2.09 -1.76; O 142: -0.99 -2.32 0.82; O 103: 1.50 2.84 0.56; O 105: 0.13 1.50 2.74; O 77: 0.15 -0.63 -3.12; O 120: -1.61 2.68 0.80; O 87: 2.62 0.07 2.19; O 157: -2.66 0.20 1.94; Ga 47: -0.01 3.01 1.68; O 84: 0.19 -3.19 -1.52; Ga 37: -1.49 3.14 -0.96; O 154: -2.23 -1.65 -2.33; O 148: 0.06 -1.37 3.44; O 127: 3.02 1.58 -2.25; O 117: 2.64 -2.88 -0.38; In 18: 0.70 -3.79 0.45; In 10: -0.65 1.43 -3.61", "about_this_form": ["The film doesn't go back once this defect is undone, so its changes include a lasting rearrangement."], "nuclei": [{"nucleus": "²H of atom 167", "is": "an H on metal", "neighbours_(and_how_many_O_each_metal_has)": "In at 1.84 Å (4 O), In at 2.00 Å (4 O); nearest O at 2.65 and 2.74 Å", "C_Q_MHz": {"r²SCAN": 0.043, "LAK": 0.046, "HSE06": 0.045}, "η": {"r²SCAN": 0.65, "LAK": 0.66, "HSE06": 0.64}}, {"nucleus": "¹⁷O of atom 127", "is": "the most changed O within 4 Å", "neighbours_(and_how_many_O_each_metal_has)": "Ga at 1.85 Å (4 O), Zn at 1.87 Å (3 O), Zn at 1.95 Å (4 O)", "from_the_defect_Å": 3.82, "in_the_perfect_film": "Ga at 1.84 Å (4 O), Zn at 1.93 Å (4 O), Zn at 1.97 Å (4 O)", "moved_from_there_Å": 0.22, "in_the_perfect_film_in_r²SCAN": {"C_Q_MHz": 5.16, "η": 0.26}, "C_Q_MHz": {"r²SCAN": 4.33, "LAK": 3.98, "HSE06": 4.46}, "η": {"r²SCAN": 0.18, "LAK": 0.18, "HSE06": 0.18}}, {"nucleus": "¹¹⁵In of atom 4", "is": "the nearest metal to an H on metal", "neighbours": "O at 2.05, 2.07, 2.21 and 2.25 Å; H at 1.84 Å; nearest metal In at 3.08 Å", "from_the_defect_Å": 1.84, "in_the_perfect_film": "O at 2.03, 2.05, 2.08, 2.20 and 2.24 Å; nearest metal In at 3.07 Å", "moved_from_there_Å": 0.07, "in_the_perfect_film_in_r²SCAN": {"C_Q_MHz": -280, "η": 0.61}, "C_Q_MHz": {"r²SCAN": -230, "LAK": -228, "HSE06": -240}, "η": {"r²SCAN": 0.74, "LAK": 0.73, "HSE06": 0.74}}], "other_atoms_within_4_Å": {"columns": "the atom (and its neighbours), its distance from the defect in Å, C_Q in MHz in the perfect film in r²SCAN, the same here in r²SCAN, LAK and HSE06, and η here in r²SCAN", "rows": ["In 6 (4 O and 1 H, was 5 O) 2.00 156 -156 -154 -166 0.78", "Zn 62 (3 O, was 4 O) 2.61 13.2 52.7 53.7 53.7 0.27", "O 166 (InGaZn, was In2GaZn) 2.64 -2.24 3.99 3.64 4.15 0.15", "O 142 (In3Ga) 2.65 2.66 -1.99 -1.95 -2.04 0.86", "O 103 (InGaZn) 3.07 5.06 5.03 4.63 5.24 0.38", "O 105 (In2GaZn) 3.13 -2.04 3.15 2.96 3.32 0.91", "O 77 (In3Zn) 3.14 -1.61 -0.97 -0.89 -0.95 0.21", "O 120 (InGa2) 3.23 5.84 5.39 4.98 5.63 0.12", "O 87 (In2Ga) 3.27 4.42 4.21 3.98 4.24 0.50", "O 157 (In2Ga) 3.29 3.69 3.67 3.43 3.84 0.53", "Ga 47 (4 O) 3.40 11.0 -14.8 -14.8 -15.3 0.96", "O 84 (In2Ga) 3.54 5.41 5.62 5.19 5.89 0.71", "Ga 37 (4 O) 3.60 21.0 -14.9 -15.0 -15.7 0.97", "O 154 (In2Ga) 3.62 6.27 6.07 5.64 6.30 0.33", "O 148 (In2Zn) 3.71 5.02 5.00 4.59 5.27 0.38", "O 117 (In2Ga) 3.83 3.33 3.32 2.93 3.57 0.67", "In 18 (6 O) 3.88 -208 -222 -220 -233 0.02", "In 10 (5 O) 3.88 233 194 194 205 0.79"]}, "run_times": ["r²SCAN ground state, with core levels and field gradients, in VASP, 2 runs (168 atoms): 440 to 708 s each on 16 vCPUs (AMD EPYC).", "LAK ground state, with core levels and field gradients, in VASP (168 atoms): 619 s on 16 vCPUs (Intel Xeon).", "HSE06 ground state, with core levels and field gradients, in VASP (168 atoms): 3,113 s on 16 vCPUs (AMD EPYC)."]}